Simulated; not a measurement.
{"formula": "Ti2Ru5GaB2", "space_group": "P4/mbm", "property": "relaxed structure and formation energy", "method": {"name": "r²SCAN", "program": "dft", "known_error": "On alloys and other crystals with few anions or none in our tests, it missed measured formation enthalpies by 0.05 eV per atom and volumes by 1.5% on average. Its competing phases and elements may have used any of our builds. Put on one zero, their energies agreed within 0.13 meV per atom in nine of ten, but about one magnetic run in fifty ended in another state."}, "notes": ["A learned potential took the relaxation's first steps, and DFT finished it. No distortion of lower symmetry was looked for, except any that an order of spins or orbitals brings, so the crystal may be unstable against one.", "The hull is built from a list of measured and predicted phases of these elements, in the same method. Most of those were relaxed by a learned potential and then loosely by DFT, which in a few left the potential's cell as it was.", "In our tests the cohesive energies of 22 transition metals missed by 0.4 eV per atom on average, and a compound carries its elements' errors in proportion.", "The states at the Fermi level are averaged over about 0.1 eV.", "A label such as Ru1 counts that element's sites, in the structure's order.", "Our list of phases has no other structure of this formula, so none was compared."], "values": {"formation_energy_eV_per_atom": -0.626, "energy_above_hull_meV_per_atom": 0, "cohesive_energy_eV_per_atom": 6.23, "band_gap_eV": 0.0, "states_at_fermi_level_per_eV_per_atom": 0.53, "unenhanced_sommerfeld_coefficient_mJ_per_K2_per_mol_of_atoms": 1.25, "density_g_per_cm3": 9.23, "volume_Å3_per_atom": 12.46, "magnetic_order": "none", "dimensions_of_bonding": 3, "is_polar": false, "nearest_neighbours_Å": {"Ru–B": 2.15, "Ru–Ga": 2.54, "Ti–B": 2.58}, "neighbours": {"Ti": "3 B (1 at 2.58 and 2 at 2.78 Å), 10 Ru (2 at 2.70, 4 at 2.77 and 4 at 2.90 Å) and 2 Ti at 2.98 Å", "Ru1": "4 B at 2.21 Å, 4 Ti at 2.70 Å and 6 Ru (4 at 2.71 and 2 at 2.98 Å)", "Ru2": "2 B at 2.15 Å (88° apart), 2 Ga at 2.54 Å, 6 Ru at 2.71 to 2.98 Å and 4 Ti (2 at 2.77 and 2 at 2.90 Å)", "Ga": "8 Ru at 2.54 Å [cube]", "B": "6 Ru (4 at 2.15 and 2 at 2.21 Å) and 3 Ti (1 at 2.58 and 2 at 2.78 Å)"}, "shortest_distances_of_other_pairs_Å": {"Ga–Ga": 2.98, "Ti–Ga": 3.38}, "lowest_mixture_of_other_formulas": [{"formula": "Ru2TiGa", "space_group": "Fm-3m", "share_of_atoms": 0.4, "formation_energy_eV_per_atom": -0.682, "structure_is_from": "the Materials Project"}, {"formula": "TiB2", "space_group": "P6/mmm", "share_of_atoms": 0.3, "formation_energy_eV_per_atom": -1.115, "structure_is_from": "the Materials Project"}, {"formula": "Ru", "share_of_atoms": 0.3}], "energy_above_that_mixture_meV_per_atom": -19}, "structure": {"cell": {"a": 9.145, "c": 2.98}, "sites": [["Ti", "4g", 0.1746, 0.6746, 0], ["Ru", "2c", 0, 0.5, 0.5], ["Ru", "8j", 0.0731, 0.2131, 0.5], ["Ga", "2a", 0, 0, 0], ["B", "4g", 0.3742, 0.8742, 0]], "relaxed_in": "r²SCAN", "before_relaxation": {"source": "a calculated one from the Alexandria database", "space_group": "P4/mbm", "cell": {"a": 9.212, "c": 3.006}, "sites": [["Ti", "4g", 0.175, 0.675, 0], ["Ru", "2c", 0, 0.5, 0.5], ["Ru", "8j", 0.0726, 0.2139, 0.5], ["Ga", "2a", 0, 0, 0], ["B", "4g", 0.3739, 0.8739, 0]]}}, "notes_on_the_results": {"notes": ["The formation energy is relative to ω-Ti (lower in r²SCAN than its usual form), hcp Ru, α-Ga and α-rhombohedral B.", "The relaxed crystal is itself among the listed phases, one from Alexandria.", "No lower state came from starting with parallel or opposed spins."]}, "run_times": {"relaxation_and_ground_state": ["The learned potential PET-MAD, first guess at the structure, which DFT may not use (20 atoms): 10 s on 4 vCPUs (Intel Xeon).", "r²SCAN single point, 7 runs (20 atoms): from 12 s (126 k-points, light settings) to 27 s (126 k-points, spin-polarised, light settings) on 4 vCPUs (AMD EPYC), summing to 2.4 min.", "r²SCAN single point, 6 runs: from 10 s (20 atoms, 126 k-points, spin-polarised, light settings) to 29 s (40 atoms, 72 k-points, spin-polarised, light settings) on 16 vCPUs (AMD EPYC), summing to 91 s.", "r²SCAN relaxation, 2 runs (20 atoms): 13 s (144 k-points, 6 steps) and 15 s (352 k-points, 4 steps) on 16 vCPUs (AMD EPYC).", "r²SCAN single point with band energies (20 atoms, 162 k-points, bands at 120 k-points): 20 s on 16 vCPUs (AMD EPYC).", "Together these used 47 vCPU-minutes."]}}